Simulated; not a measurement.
{"material": "amorphous Al₄₀Si₃₀Mg₂₃P₇ oxide", "nominal_atomic_percent": {"Al": 15.36, "Mg": 8.83, "O": 61.61, "P": 2.69, "Si": 11.52}, "how_its_cells_were_made": "The learned potential PET-MAD-S 1.6 cooled 6 melts of about 100 atoms (starting temperature 3500 to 4000 K) at 76 to 89 K/ps, with its pressure corrected to DFT's, to 45% of their starting temperature, and then to 300 K in a few ps. VASP, in r²SCAN+rVV10 without spin, then relaxed each glass's atoms and volume at 0 K. Springs kept the hot anions from pairing. So fast a quench leaves more disorder than a real glass has, and the composition may really crystallise or unmix.", "cell": "Number 1 of 6. One cell's values scatter about the glass's.", "atoms_in_the_cell": {"Al": 15, "Mg": 9, "O": 61, "P": 3, "Si": 11}, "structure": {"method": "A learned potential's quench, last relaxed in r²SCAN+rVV10 by our DFT code.", "cubic_cell_side_angstrom": 10.58, "positions_angstrom": {"Al": [[1.58, 9.34, 8.0], [8.81, 6.62, 5.12], [3.3, 0.58, 6.12], [3.39, 1.6, 3.45], [6.29, 1.21, 5.07], [9.92, 6.69, 0.71], [0.3, 1.24, 6.87], [1.33, 3.27, 10.5], [3.65, 1.58, 0.51], [10.33, 4.04, 7.89], [4.49, 3.41, 5.92], [5.77, 3.56, 0.26], [3.99, 4.09, 2.65], [3.95, 7.19, 8.95], [1.14, 7.01, 6.13]], "Mg": [[0.71, 0.15, 4.05], [5.66, 8.94, 1.77], [4.1, 6.55, 1.51], [0.73, 0.33, 0.61], [10.45, 8.05, 3.05], [9.02, 7.6, 7.66], [0.23, 4.4, 5.09], [5.72, 1.19, 8.67], [8.48, 9.81, 1.21]], "O": [[7.07, 4.76, 2.97], [7.01, 10.53, 2.34], [0.43, 1.25, 2.49], [4.93, 0.39, 1.11], [6.4, 2.37, 1.6], [1.5, 8.81, 1.47], [7.53, 1.3, 8.89], [3.36, 5.66, 8.43], [9.17, 5.35, 8.28], [5.5, 4.7, 6.42], [6.91, 4.19, 9.71], [10.58, 6.54, 4.9], [9.44, 9.7, 3.56], [8.94, 2.83, 3.06], [8.09, 6.98, 3.54], [6.96, 2.78, 4.78], [2.02, 4.59, 0.79], [7.59, 6.4, 6.39], [5.51, 9.85, 8.76], [4.75, 2.39, 9.96], [4.08, 3.3, 4.22], [1.48, 9.51, 9.72], [6.8, 9.12, 0.22], [2.37, 1.25, 4.83], [6.11, 6.96, 2.02], [3.18, 8.44, 7.87], [4.91, 1.59, 6.28], [3.94, 8.33, 2.47], [8.88, 5.41, 0.3], [3.16, 7.48, 10.52], [10.45, 3.17, 0.85], [5.16, 7.36, 6.69], [1.3, 3.9, 8.84], [1.13, 5.31, 6.86], [2.03, 1.65, 10.47], [4.9, 4.7, 1.28], [8.86, 4.72, 4.86], [9.37, 0.67, 0.2], [1.91, 0.33, 7.2], [2.78, 7.2, 5.63], [5.82, 6.34, 4.4], [4.04, 9.64, 5.71], [9.41, 8.19, 1.32], [5.61, 7.45, 9.43], [3.07, 3.46, 6.92], [2.84, 0.16, 2.5], [3.46, 2.55, 1.98], [0.38, 6.24, 2.15], [8.91, 8.38, 5.76], [7.44, 10.56, 5.29], [10.11, 0.26, 5.66], [0.51, 8.14, 7.32], [10.21, 0.88, 8.4], [2.91, 5.5, 2.91], [9.31, 3.14, 9.2], [0.01, 2.96, 6.52], [7.73, 8.56, 8.6], [5.24, 1.06, 3.52], [1.55, 8.94, 3.92], [0.58, 7.04, 10.1], [0.8, 3.86, 3.19]], "P": [[6.79, 6.28, 3.18], [5.96, 1.01, 2.09], [6.44, 8.78, 9.35]], "Si": [[9.02, 1.4, 9.36], [1.48, 5.09, 2.22], [10.39, 2.7, 2.36], [1.65, 8.12, 10.57], [2.37, 4.62, 7.77], [8.45, 4.58, 9.58], [3.82, 8.19, 6.33], [2.59, 9.16, 2.71], [6.05, 6.14, 6.07], [7.96, 3.72, 3.98], [8.89, 9.86, 5.07]]}}, "density": {"method": "The volume that VASP's r²SCAN+rVV10 gave after the learned potential's quench.", "known_error": "It was 4% from the measured density (root mean square) in 45 oxide glasses and dense films.", "g_per_cm3": 2.81}, "thermal_conductivity": {"method": "Calculated by the harmonic theory of Allen and Feldman, in r²SCAN+rVV10 without spin, by our plane-wave PAW DFT code. That relaxed the cell's atoms again at its volume, to 0.003 eV/Å, and found its force constants by perturbation theory, at 500 eV and Γ. They were interpolated to 4×4×4 wavevectors, with the long-ranged forces of the Born charges. A mode's diffusivity sums its couplings to the others by the heat flux, and we gave that sum's delta function a Gaussian's standard deviation of 1.5 meV, which is four spacings of the lower half of the modes. The modes have Bose–Einstein statistics, and the structure is frozen at every temperature. Anharmonicity, the long free paths of sound waves, any electrons' heat and a film's interfaces are left out.", "known_error": "It usually reads low, and it failed its check on films. For about 55 bulk oxide glasses at room temperature, it gave a median 0.8 of the measured value, and 0.65 to 1.1 for eight in ten. About a quarter of those were measured as diffusivities, which we multiplied by our own heat capacities. For 19 oxide and nitride films the median was 0.8 too, but that range was 0.5 to 1.6, and it predicted the changes between one laboratory's films no better than assuming none. In–Zn and In–Ga–Zn oxides read 0.45 to 0.75, and no oxide of Hf or Zr could be checked. Other temperatures are nearly unchecked, and the cold values can be much lower still, as Si₃N₄'s was at 100 K.", "at_300_k_w_per_m_k": 1.03, "along_x_y_and_z_at_300_k_w_per_m_k": [1.1, 1.11, 0.888], "by_temperature_w_per_m_k": {"100 K": 0.472, "150 K": 0.691, "200 K": 0.845, "250 K": 0.954, "300 K": 1.03, "400 K": 1.14, "500 K": 1.2, "600 K": 1.24}}, "dielectric_response": {"method": "Perturbation theory in r²SCAN+rVV10 by our DFT code, on a shifted 2×2×2 mesh, with the ions' part from the harmonic modes at Γ. One soft mode can dominate that part in a cell.", "known_error": "These weren't themselves checked against measurements. In 356 oxide cells both constants were a median 2% above those of a method in VASP, whose static constant erred by about 25% against measured oxides. That one was 1.6 to 1.8 times too high for five of nine films with much La or Zr, and only 0.4 to 0.6 of the four highest measured constants, those of Nb₂O₅, SrTa₂O₆, LaLuO₃ and a bismuth borate.", "electronic_dielectric_constant": 2.56, "static_dielectric_constant": 7.38, "mean_born_charges_e": {"Al": 2.68, "Mg": 2.09, "O": -1.69, "P": 3.37, "Si": 3.08}}, "run_times": ["r²SCAN+rVV10 relaxation, perturbation theory with a field and Allen–Feldman sums in our DFT code (99 atoms): 384 s on 16 vCPUs (AMD EPYC)."]}